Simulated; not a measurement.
{"step": "Si–O + H₂O → Si–OH + H–O", "site": "one of the stack's own Si–O bonds", "place": "0.5 Å into the Si from interface 1, Si(001) under SiO₂", "stack": "SiO₂ on Si(001)", "series": ["the reactions of one bond (at Si127–O239, one of the stack's own Si–O bonds) in a stack of SiO₂ on Si(001), by the reagent", "the step X–Y + H₂O → X–OH + H–Y (X and Y are the bond's own atoms), at the bonds of one interface in a stack of SiO₂ on Si(001), at interface 1, Si(001) under SiO₂"], "model": "The clean cell has 258 atoms and is 12.2 × 12.2 Å in the plane. It repeats 18 Å of Si and 12 Å of amorphous SiO₂, with no vacuum. In the plane the Si has r²SCAN's lattice constant (a = 5.444 Å). The film is one small, fully bonded network of about 2.3 g/cm³, which stands in for the glass. The channel's atoms with one, two and three bonds to O number 2, 6 and 2 at interface 1, and 4, 5 and 2 at interface 2. The cell is one of 48 networks that were annealed by switching bonds under a model of springs, with six H atoms on chosen sorts of site. The learned potential PET-MAD relaxed the lowest, and r²SCAN chose among eight for a low energy, a clean gap, a small field in the channel and a usual density. The cell was aged until 47 anneals and pushes with PET-MAD proposed nothing that r²SCAN put 0.01 eV lower. r²SCAN then relaxed its atoms and its period. A real interface has many local structures, and this is only one.", "method": "Plane-wave PAW DFT in our DFT code, with waves that fade out about a cutoff of 510 eV and end at 561, the one k-point (¼, ¼, ¼) and 0.01 eV of Gaussian smearing. A model of springs sketched routes for this step, with its possible partners and the sides from which they meet. A learned potential followed those, and proposed 3 routes. The meta-GGA r²SCAN took a single point at each one's top, and relaxed the ends of each, with all atoms free in a fixed lattice. It ran a climbing-image nudged elastic band of five inner images on 2 of them, and the one with about the lowest top is given, with a preference for the named bonds and for low ends. The screened hybrid HSE06 then relaxed that route's ends and band again. The values in the double range-separated hybrid HISS are single points on HSE06's structures. The values in r²SCAN+rVV10 and the GGA RPBE are single points on r²SCAN's structures. The periodic images of each stage's fitted dipole are removed by this study's own model of layered dielectrics. Every functional's start, top and end were solved with a search for lower electronic states. This is one step at one site of one model, and another mechanism can be lower. The energies have no vibrations, tunnelling or temperature.", "known_errors": "Against 10 measured activation energies of H₂'s reaction with dangling bonds and of the H's loss, with zero-point terms, HSE06 was 0.35 eV off on average (16% of their size). That missed our marks, but beat predicting no change between like cases. The others' mean misses were: HISS 0.36 eV (17%), r²SCAN 0.39 eV (18%). At the Si and Ge of a channel, its barriers counted from H₂ in the gas were on average 0.33 eV too low (21%), and its energies to free an H atom 0.48 eV too high (18%). Some of the measured barriers count from H₂ dissolved in the oxide, which could move that first error by 0.1 eV (6%) either way. Those are all in Si, SiGe, SiC or SiO₂, and no other material's, passivant's or step's energy was checked. In 162 cases drawn at random, a wider search from another seed found a top over 0.1 eV lower in r²SCAN for 11, by up to 1.05 eV (65% of its barrier). In 124 cases, VASP's r²SCAN barrier on the same structures differed by 0.01 eV on average (0.9%).", "conventions": "The reaction energy is the end's less the start's. Each is this route's own local minimum, with the reactants or the products side by side, and their lowest form can lie well under it. Atoms keep their numbers in the clean stack, but for added ones and the site's own H, which follow those, and z runs across the layers. Each near atom is given in one periodic image, so a bond may cross the cell's edge. An IAO charge is an atom's charge in our DFT code's intrinsic atomic orbitals.", "bonds_in_HSE06": {"broken": ["Si127–O239", "O259–H261"], "formed": ["Si127–O259", "O239–H261"]}, "barrier_eV": {"HSE06": 1.51, "HISS": 1.66, "r²SCAN": 1.5, "r²SCAN+rVV10": 1.49, "RPBE": 1.37}, "reverse_barrier_eV": {"HSE06": 0.71, "HISS": 0.8, "r²SCAN": 0.75, "r²SCAN+rVV10": 0.76, "RPBE": 0.6}, "reaction_energy_eV": {"HSE06": 0.8, "HISS": 0.86, "r²SCAN": 0.75, "r²SCAN+rVV10": 0.73, "RPBE": 0.77}, "eV over the neutral site alone and H₂O in the gas": {"start": {"HSE06": -0.05, "HISS": -0.12, "r²SCAN": -0.26, "r²SCAN+rVV10": -0.46, "RPBE": 0.4}, "top": {"HSE06": 1.46, "HISS": 1.54, "r²SCAN": 1.25, "r²SCAN+rVV10": 1.03, "RPBE": 1.77}, "end": {"HSE06": 0.75, "HISS": 0.73, "r²SCAN": 0.49, "r²SCAN+rVV10": 0.27, "RPBE": 1.17}}, "agreement_of_the_functionals": {"spread_of_the_barrier": "0.29 eV, or 19% of HSE06's barrier", "all_give_the_reaction_energy_one_sign": true}, "paths": {"HSE06": {"distance_along_it_angstrom": [0.0, 1.15, 2.42, 3.6, 5.06, 6.15, 7.54], "uncorrected_energy_eV": [0.0, 0.21, 1.51, 1.47, 1.16, 1.03, 0.8], "lengths_angstrom": {"Si127–O239": [1.66, 1.67, 1.87, 2.03, 2.74, 2.94, 2.94], "Si127–O259": [2.87, 2.72, 1.86, 1.75, 1.71, 1.69, 1.67], "O239–H261": [2.43, 1.97, 1.05, 0.98, 0.98, 0.97, 0.96], "O259–H261": [0.96, 0.96, 1.41, 1.64, 1.59, 1.69, 2.03]}}, "r²SCAN": {"distance_along_it_angstrom": [0.0, 1.17, 2.35, 3.45, 4.8, 5.94, 7.23], "uncorrected_energy_eV": [0.0, 0.25, 1.5, 1.42, 1.11, 0.96, 0.75], "lengths_angstrom": {"Si127–O239": [1.66, 1.67, 1.88, 2.11, 2.77, 2.94, 2.95], "Si127–O259": [2.86, 2.63, 1.87, 1.75, 1.72, 1.69, 1.67], "O239–H261": [2.4, 1.98, 1.06, 0.98, 0.98, 0.97, 0.96], "O259–H261": [0.96, 0.97, 1.4, 1.67, 1.62, 1.76, 2.06]}}}, "hydrogen's_vibrations_in_r²SCAN": {"moving_atoms_with_all_others_held": ["H261"], "harmonic_modes_per_cm": {"start": [386, 1119, 3665], "top": [798, 954, 2234], "end": [463, 935, 3686]}, "note": "The top's unstable mode needs atoms that are held here, so it isn't among these, and the top's zero-point term keeps a mode too many.", "zero_point_energy_to_add_eV": {"barrier": {"H": -0.073, "D": -0.052}, "reverse_barrier": {"H": -0.068, "D": -0.048}, "reaction_energy": {"H": -0.005, "D": -0.004}}}, "rates": {"about": "Estimates as (kT/h) exp(−barrier/kT), with any zero-point term above, and with no entropy or tunnelling. They are for atoms that already lie as at that end, so the supply of a reactant isn't in them. A barrier under 0.15 eV has none, nor has a path with no top between its ends, or an end that is held or that lies over a dip. The isotope ratio is from the harmonic partition functions of the modes above. An error of 0.1 eV is a factor of 18 at 125 °C, and of 6 at 400 °C.", "forward at 125 °C": {"log10_per_second": {"HSE06": -5.3, "HISS": -7.2, "r²SCAN": -5.1, "r²SCAN+rVV10": -5.0, "RPBE": -3.5}, "spread_in_decades": 3.7, "rate_over_that_with_D_for_every_moving_H": 2.0}, "forward at 400 °C": {"log10_per_second": {"HSE06": 2.4, "HISS": 1.3, "r²SCAN": 2.5, "r²SCAN+rVV10": 2.5, "RPBE": 3.4}, "spread_in_decades": 2.1, "rate_over_that_with_D_for_every_moving_H": 1.5}, "reverse at 125 °C": {"log10_per_second": {"HSE06": 4.8, "HISS": 3.7, "r²SCAN": 4.3, "r²SCAN+rVV10": 4.2, "RPBE": 6.2}, "spread_in_decades": 2.5, "rate_over_that_with_D_for_every_moving_H": 1.9}, "reverse at 400 °C": {"log10_per_second": {"HSE06": 8.3, "HISS": 7.7, "r²SCAN": 8.0, "r²SCAN+rVV10": 8.0, "RPBE": 9.2}, "spread_in_decades": 1.5, "rate_over_that_with_D_for_every_moving_H": 1.5}}, "electrons_in_HSE06": {"gap of Si, eV": 1.13, "start": {"iao_charges": {"O259": -0.78, "H260": 0.39, "H261": 0.4, "Si127": 0.61, "O239": -0.9}}, "top": {"iao_charges": {"O259": -0.83, "H260": 0.39, "H261": 0.41, "Si127": 0.68, "O239": -0.8}}, "end": {"iao_charges": {"O259": -0.84, "H260": 0.39, "H261": 0.4, "Si127": 0.58, "O239": -0.84}}}, "ends_in_HSE06": {"start": [{"atom": "O259", "bonds_angstrom": {"H261": 0.961, "H260": 0.964}, "bond_angles_degrees": [107.0]}, {"atom": "H260", "bonds_angstrom": {"O259": 0.964}}, {"atom": "H261", "bonds_angstrom": {"O259": 0.961}}, {"atom": "Si127", "bonds_angstrom": {"O239": 1.659, "Si117": 2.353, "Si116": 2.359, "Si124": 2.457}, "bond_angles_degrees": [104.4, 106.3, 107.8, 108.9, 112.6, 116.6]}, {"atom": "O239", "bonds_angstrom": {"Si172": 1.617, "Si127": 1.659}, "bond_angles_degrees": [142.7]}], "end": [{"atom": "O259", "bonds_angstrom": {"H260": 0.97, "Si127": 1.667}, "bond_angles_degrees": [114.4]}, {"atom": "H260", "bonds_angstrom": {"O259": 0.97}}, {"atom": "H261", "bonds_angstrom": {"O239": 0.959}}, {"atom": "Si127", "bonds_angstrom": {"O259": 1.667, "Si116": 2.374, "Si124": 2.388, "Si117": 2.389}, "bond_angles_degrees": [99.6, 103.4, 108.1, 111.2, 115.0, 119.3]}, {"atom": "O239", "bonds_angstrom": {"H261": 0.959, "Si172": 1.631}, "bond_angles_degrees": [111.3]}]}, "near_atoms_in_HSE06_angstrom": {"start": {"H261": [0.48, 1.26, 0.4], "O239": [-0.6, -0.68, -0.59], "O259": [0.33, 1.95, -0.26], "Si127": [-1.02, 0.11, -1.99], "H260": [0.83, 2.73, 0.03], "Si172": [-0.43, -2.15, 0.06], "O255": [0.38, -1.97, 1.44], "O199": [1.18, 0.38, 2.37], "Si159": [0.65, -1.11, 2.78], "H133": [2.75, 1.48, -0.86], "O231": [-1.91, -2.77, 0.23], "O195": [0.39, -3.2, -0.84], "Si117": [0.93, 0.25, -3.29], "O176": [-3.11, 1.19, 1.11], "Si128": [2.88, 0.6, -2.04], "O221": [0.56, 2.88, 2.46], "Si124": [-1.93, 2.38, -1.74], "O181": [3.31, -0.89, -1.51], "Si162": [1.64, 1.8, 2.98], "Si148": [-2.83, 2.68, 0.48], "Si116": [-2.67, -1.05, -3.21], "O232": [-1.82, 3.47, 1.48], "O241": [-3.24, -0.72, 2.98], "Si145": [-0.92, 3.4, 2.81], "O213": [3.12, 2.21, 2.44], "Si138": [-3.98, 0.57, 2.35], "Si126": [0.49, -4.23, -2.11], "O216": [1.71, 4.46, -0.31], "Si118": [-0.32, 3.73, -3.0], "Si130": [3.81, -2.39, -1.88], "Si120": [2.27, -3.42, -3.32], "Si129": [1.42, 4.91, -1.87], "Si153": [2.19, 5.5, 0.86]}, "top, those over 0.1 Å from the start": {"H261": [0.0, 0.0, 0.0], "O239": [-0.49, -0.81, -0.45], "O259": [0.02, 1.34, -0.44], "Si127": [-0.84, 0.42, -1.81], "H260": [0.86, 1.77, -0.61], "Si172": [-0.38, -2.34, 0.18], "O255": [0.41, -2.12, 1.56], "O199": [1.23, 0.27, 2.39], "Si159": [0.67, -1.17, 2.86], "O195": [0.45, -3.32, -0.75], "O221": [0.53, 2.79, 2.38], "Si124": [-2.02, 2.54, -1.8], "Si116": [-2.53, -0.94, -3.06]}, "end, those over 0.1 Å from the start": {"H261": [0.84, -0.78, -0.57], "O239": [0.7, -1.67, -0.91], "O259": [-0.98, 0.09, -0.29], "Si127": [-1.15, 0.38, -1.92], "H260": [-1.72, 0.39, 0.26], "Si172": [-0.11, -2.6, 0.16], "O255": [0.44, -2.21, 1.62], "O199": [1.3, 0.25, 2.35], "Si159": [0.71, -1.18, 2.84], "H133": [2.66, 1.55, -0.84], "O231": [-1.74, -2.62, 0.08], "O195": [0.32, -4.05, -0.39], "Si117": [0.87, 0.29, -3.18], "O176": [-3.08, 1.27, 1.05], "O221": [0.53, 2.75, 2.35], "Si124": [-2.02, 2.6, -1.83], "O181": [3.41, -0.78, -1.46], "Si162": [1.66, 1.73, 2.9], "Si148": [-2.85, 2.8, 0.44], "Si116": [-2.66, -0.95, -3.18], "Si126": [0.51, -4.42, -1.97], "Si120": [2.21, -3.38, -3.17], "Si129": [1.52, 4.7, -1.92]}}, "other_routes_in_r²SCAN": ["Its top lies 0.04 eV over the given one's."], "run_times": ["r²SCAN relaxation in our DFT code (258 atoms): 66 s on 16 vCPUs (AMD EPYC).", "r²SCAN single point with a search for lower states in our DFT code, 4 runs (258 to 261 atoms): 119 to 244 s each on 16 vCPUs (AMD EPYC, Intel Xeon).", "sketches of the reaction's routes from a model of springs: 4 s on 2 vCPUs (AMD EPYC).", "searches for saddles and their ends with a learned potential, and not DFT (261 atoms): 52 s on one shared H100.", "r²SCAN single point in our DFT code, 3 runs (261 atoms): 46 to 60 s each on 16 vCPUs (AMD EPYC).", "r²SCAN relaxation of a reaction's end in our DFT code, 6 runs (261 atoms): 92 to 462 s each on 16 vCPUs (AMD EPYC, Intel Xeon).", "r²SCAN elastic band in our DFT code, 2 runs (261 atoms): 935 to 1,267 s each on 16 vCPUs (AMD EPYC, Intel Xeon).", "HSE06 relaxation in our DFT code (258 atoms): 20 s on one H100.", "HSE06 single point with a search for lower states in our DFT code (258 atoms): 34 s on one H200.", "HSE06 relaxation of a reaction's end in our DFT code, 2 runs (261 atoms): 14 to 15 s each on one H100.", "HSE06 elastic band in our DFT code (261 atoms): 111 s on one H100.", "HSE06 single point with a search for lower states in our DFT code, 3 runs (261 atoms): 34 to 35 s each on one H100.", "HISS single point with a search for lower states in our DFT code, 3 runs (261 atoms): 49 to 53 s each on one H100.", "HISS single point with a search for lower states in our DFT code (258 atoms): 60 s on one H200.", "RPBE single point with a search for lower states in our DFT code, 4 runs (258 to 261 atoms): 65 to 271 s each on 16 vCPUs (AMD EPYC, Intel Xeon).", "r²SCAN+rVV10 single point with a search for lower states in our DFT code, 4 runs (258 to 261 atoms): 100 to 211 s each on 16 vCPUs (AMD EPYC, Intel Xeon, Intel Xeon 6975P-C).", "r²SCAN displacements of hydrogen in our DFT code, 3 runs (261 atoms): 202 to 346 s each on 16 vCPUs (Intel Xeon)."]}